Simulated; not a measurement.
{"fragment": "Co(CO)4", "formula": "CoC4O4", "face": "CoSi(100)", "about": "Part of a network of reactions for the thermal atomic layer deposition of CoSi on itself. The slab was cut from the crystal at rev-vdW-DF2's lattice (a = 4.419 Å), and is 7.5 Å thick, with its lowest 50% of atoms held and Co and Si outermost. In rev-vdW-DF2 it had the lowest surface energy, by only 1 to 3%, of 29 endings of 6 low-index faces that aren't polar, each in its smallest cell, at chemical potentials midway between those of the film's equilibria with its two neighbouring solids. In rev-vdW-DF2's tests of this slab with Cl, CO and an adatom, a finer k-mesh than the energies' moved an energy of adsorption by up to 0.008 eV (0.5%), a wider cell (where the site was the same) by 0.005 eV (0.3%), and more held layers by 0.01 eV (0.7%), where the percentages are of those energies' mean size. The clean slab has no moment in rev-vdW-DF2, but r²SCAN+rVV10 has a magnetic state that is 20 meV an atom lower, which isn't used.", "method": "Plane-wave PAW DFT. rev-vdW-DF2 made the structures and vibrations, from starts that learned potentials proposed, and r²SCAN+rVV10, optB88-vdW and RPBE are single points on those structures. optB88-vdW is close kin to rev-vdW-DF2, so their agreement shows little, and RPBE has no dispersion, so it binds large fragments too weakly. A star marks what is adsorbed. Each fragment is alone in its cell on a clean face, where a film that grows is crowded and rough. Energies are electronic, with no zero-point energy unless they say so. The slab is Co48Si48, with its lowest 48 atoms held, in a cell of 1.17 nm² by 25 Å, with a dipole correction. Its k-mesh is 2×2 shifted for structures and 3×3 for energies, which are extrapolated from a Gaussian smearing of 0.2 eV. Each energy had a search for lower electronic states. rev-vdW-DF2's also tested for a magnet, and the other methods have spin only where it found one. Free molecules and solids were relaxed in rev-vdW-DF2 too, in cells and meshes of their own, and each method has one cutoff for them and the slab. Atoms count as bonded within 1.22 times the sum of their covalent radii plus 0.1 Å, and hollows of different stacking aren't told apart. Wavenumbers are with the slab held still, so by the reduced mass the stretch of a bond to one of its atoms is too low, by up to about half where that atom is much the lighter.", "search": "The learned potential PET-MAD relaxed 112 starts, which were made by bringing the free molecule down onto the face, and as that could put its centre on the slab, 72 more that were docked. It then tried 96 changes to the lowest. Another learned potential relaxed 144 more starts. DFT relaxed 5 of the proposed structures.", "known_errors": ["Against 9 binding energies of H, O and small molecules on Ru, Rh and Ir, derived from measurements, the mean absolute error was 0.33 eV (29% of the mean size) in rev-vdW-DF2, 0.49 (43%) in r²SCAN+rVV10, 0.33 (29%) in optB88-vdW and 0.29 (25%) in RPBE. In rev-vdW-DF2, all of them were too strong. RPBE's error is mostly that of NH₃ and two alkanes, which it binds too weakly or not at all. In rev-vdW-DF2, 7 differences between them of over 0.2 eV (0.61 on average) were 25% off, and 100% had the right sign. So rev-vdW-DF2 missed our pass mark (0.2 eV and 25%, with differences under 50% off and 85% right in sign). Trends between faces are barely tested. No measured case had a halogen, a precursor or a large ligand, or was on Mo or a compound.", "In all 26 whole reactions that were checked against tabulated enthalpies (of metal halides, carbonyls and RuO₄), all four methods put the way from the gaseous precursor to the film too far uphill, by a mean 1.6 to 1.9 eV a molecule (47% to 57% of the mean size). Their spread doesn't show this error, and how it's shared among the steps is unknown.", "A random 75 early fragments were searched again, about three times as hard and from another seed. In rev-vdW-DF2 that found a state over 0.1 eV lower (3% of a mean formation energy) in 6 of them, by at most 0.8 eV. The larger ones among them had had about 50 to 65 starts on PET-MAD, where later ones have 112."], "first_starts_that_became_something_else_on_PET-MAD": {"Co(CO)2* + 2 CO*": 18, "Co(CO)3* + CO*": 10}, "run_times": ["a search for a fragment's poses with the learned potential PET-MAD (105 atoms): 2,610 s on 16 vCPUs (AMD EPYC).", "relaxations with a learned potential, and not DFT (105 atoms): 30 s on one shared H100.", "rev-vdW-DF2 relaxation of a slab, 6 runs (96 to 105 atoms): 26 to 612 s each on 16 vCPUs (AMD EPYC).", "rev-vdW-DF2 single point on a slab, with a search for lower electronic states, 2 runs (96 atoms): 18 to 381 s each on 16 vCPUs (AMD EPYC).", "r²SCAN+rVV10 single point on a slab, with a search for lower electronic states (96 atoms): 173 s on 16 vCPUs (AMD EPYC).", "optB88-vdW single point on a slab, with a search for lower electronic states (96 atoms): 42 s on 16 vCPUs (AMD EPYC).", "RPBE single point on a slab, with a search for lower electronic states (96 atoms): 36 s on 16 vCPUs (AMD EPYC)."]}